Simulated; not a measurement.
{"formula": "AgMg3(CO3)4", "space_group": "C2", "property": "relaxed structure and formation energy", "method": {"name": "r²SCAN", "program": "dft", "known_error": "On oxides and halides in our tests, it missed measured formation enthalpies by 0.07 eV per atom and volumes by 1% on average. Its competing phases and elements may have used any of our builds. Put on one zero, their energies agreed within 0.13 meV per atom in nine of ten, but about one magnetic run in fifty ended in another state."}, "notes": ["A learned potential took the relaxation's first steps, and DFT finished it. No distortion of lower symmetry was looked for, except any that an order of spins or orbitals brings, so the crystal may be unstable against one.", "The hull is built from a list of measured and predicted phases of these elements, in the same method. Most of those were relaxed by a learned potential and then loosely by DFT, which in a few left the potential's cell as it was.", "In our tests the cohesive energies of 22 transition metals missed by 0.4 eV per atom on average, and a compound carries its elements' errors in proportion.", "A label such as Mg1 counts that element's sites, in the structure's order.", "The formation energy is relative to fcc Ag, hcp Mg, graphite and O₂ molecules.", "Our list of phases has no other structure of this formula, so none was compared.", "Its gap is called direct or indirect in the zone of the magnetic cell, which is twice as large as the crystal's primitive cell and folds its bands.", "r²SCAN can choose the wrong magnetic order, or give one to a crystal that really has none."], "caution": "Some of these results are doubtful; see the notes after them.", "values": {"formation_energy_eV_per_atom": -1.867, "energy_above_hull_meV_per_atom": 22, "cohesive_energy_eV_per_atom": 5.49, "band_gap_eV": 0.51, "gap_is_direct": false, "least_direct_gap_eV": 0.55, "density_g_per_cm3": 3.46, "volume_Å3_per_atom": 10.1, "magnetic_order": "antiferromagnetic", "kind_of_order_is_decided_in_this_method": false, "net_moment_μB_per_formula_unit": 0.0, "dimensions_of_bonding": 3, "is_polar": true, "nearest_neighbours_Å": {"C–O": 1.26, "Mg–O": 2.02, "Ag–O": 2.27}, "neighbours": {"Ag": "6 O (2 at 2.27, 2 at 2.28 and 2 at 2.69 Å) [2 more O at 2.89 Å]", "Mg1 and Mg2": "6 O at 2.02 to 2.10 Å [MgO₆ octahedron, angles 77 to 100°]", "C1, C2 and C3": "3 O at 1.26 to 1.30 Å", "O1, O2, O3 and O6": "1 C at 1.27 to 1.28 Å and 2 Mg at 2.07 to 2.10 Å", "O4 and O7": "1 C at 1.28 to 1.30 Å, 1 Mg at 2.06 Å and 1 Ag at 2.27 to 2.28 Å", "O5": "1 C at 1.26 Å, 1 Mg at 2.02 Å and 1 Ag at 2.69 Å"}, "shortest_distances_of_other_pairs_Å": {"Ag–C": 2.85, "Mg–Mg": 3.25, "Ag–Mg": 3.6}, "lowest_mixture_of_other_formulas": [{"formula": "MgCO3", "space_group": "R-3c", "share_of_atoms": 0.75, "formation_energy_eV_per_atom": -2.211, "structure_is_from": "the Materials Project"}, {"formula": "Ag2CO3", "space_group": "P2_1/m", "share_of_atoms": 0.15, "formation_energy_eV_per_atom": -0.85, "structure_is_from": "the Materials Project"}, {"formula": "CO2", "space_group": "Pa-3", "share_of_atoms": 0.075, "formation_energy_eV_per_atom": -1.365, "structure_is_from": "the Materials Project"}, {"formula": "O2", "space_group": "C2/m", "share_of_atoms": 0.025, "formation_energy_eV_per_atom": -0.028, "structure_is_from": "the Materials Project"}], "energy_above_that_mixture_meV_per_atom": 22}, "structure": {"cell": {"a": 7.504, "b": 9.54, "c": 6.069, "beta": 111.6}, "sites": [["Ag", "2a", 0, 0, 0], ["Mg", "2a", 0, 0.4223, 0], ["Mg", "4c", 0.227, 0.7393, 0.5423], ["C", "2b", 0, 0.0073, 0.5], ["C", "2b", 0, 0.4666, 0.5], ["C", "4c", 0.229, 0.697, 0.0447], ["O", "2b", 0, 0.6012, 0.5], ["O", "2b", 0, 0.8742, 0.5], ["O", "4c", 0.0676, 0.3993, 0.3648], ["O", "4c", 0.0816, 0.0755, 0.3805], ["O", "4c", 0.1783, 0.7609, 0.194], ["O", "4c", 0.2044, 0.2629, 0.0923], ["O", "4c", 0.2171, 0.561, 0.0286]], "relaxed_in": "r²SCAN", "before_relaxation": {"source": "a calculated one from the Alexandria database", "space_group": "R32", "cell": {"a": 9.632, "c": 7.892}, "sites": [["Ag", "3a", 0, 0, 0], ["Mg", "9d", 0.5442, 0, 0], ["C", "3b", 0, 0, 0.5], ["C", "9e", 0.458, 0, 0.5], ["O", "9e", 0.5922, 0, 0.5], ["O", "9e", 0.8654, 0, 0.5], ["O", "18f", 0.0092, 0.2095, 0.1833]]}}, "notes_on_the_results": {"notes": ["The crystal's relaxation began in space group R32 with 20 atoms in the primitive cell, and didn't keep that symmetry.", "Through its 6 O, Ag shares corners with 6 Mg and 6 C. Through its 6 O, each Mg shares edges with 2 Mg, and corners with 2 Ag and 6 C. Through their 3 O, C1 and C3 each share corners with 2 Ag and 4 Mg. Through its 3 O, C2 shares corners with 6 Mg.", "The magnetic order is undecided, since the states that were compared may fill their orbitals differently.", "Against the structure on which the magnetic orders were first compared, the lowest one's relaxation shifts atoms by up to 0.26 Å.", "The starting structure's symmetry leaves electrons in a partly filled degenerate level, so strains that split it were tried too, and led to this state.", "Without a U, the gap in r²SCAN of a compound with moments on an open d shell can be several times too narrow."]}, "run_times": {"relaxation_and_ground_state": ["The learned potential PET-MAD, first guess at the structure, which DFT may not use (20 atoms): 14 s on 4 vCPUs (AMD EPYC).", "r²SCAN single point, 3 runs (20 atoms): from 14 s (180 k-points, light settings) to 17 s (100 k-points, spin-polarised, light settings) on 4 vCPUs (AMD EPYC), summing to 46 s.", "r²SCAN single point, 20 runs (spin-polarised): from 10 s (20 atoms, 160 k-points, light settings) to 65 s (80 atoms, 64 k-points, light settings) on 16 vCPUs, summing to 7.9 min.", "r²SCAN relaxation, 4 runs (spin-polarised): from 23 s (20 atoms, 6×6×6 k-mesh, 7 steps) to 1.8 min (40 atoms, 64 k-points, 11 steps) on 16 vCPUs (AMD EPYC), summing to 3.9 min.", "r²SCAN single point with band energies, 2 runs (40 atoms, 108 k-points, spin-polarised): 75 s (bands at 36 k-points) and 2.3 min (bands at 166 k-points) on 16 vCPUs (AMD EPYC).", "Together these used 4.2 vCPU-hours."]}}